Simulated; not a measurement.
{"series": "F in place of C at the dislocations of 3C-SiC", "what_changes": "the dislocation", "about": "These values are gathered from the members' own records, and the series may have further members that aren't given here. A pair of members is compared in the methods that have both. The methods disagree on it if two put it in opposite orders, each by more than any stated margin, and it's otherwise too close to tell if one is within that margin. Signs are counted likewise. A percentage is null where the mean size is within the margin. Agreement between methods doesn't show that they're right.", "quantities": [{"quantity": "the binding energy at the best place found, with the Fermi level at mid-gap unless a note says otherwise, in eV (positive for attraction)", "methods_and_checks": ["Plane-wave PAW DFT, on periodic arrays of dislocations 1 to 4 nm apart. r²SCAN relaxed the structures, and the other methods are single points. This kind of calculation missed its small check against measurements. In Si, r²SCAN binds neutral O 44% and neutral B 90% more strongly than measured, and neutral Au 53% more weakly, though measurements average over sites. A weaker check of sites, mostly against images of nitride alloys, passed with 9 of 10: in eight cases in GaN, AlN and diamond (four from one experiment) r²SCAN puts the solute on the observed side of the core, as its size alone would, and in GaN it picks the dislocation that gathers more Al, but not the one that gathers more Mg. Binding energies in other hosts, and the charge levels, are unchecked."], "members": [{"member": "90° Shockley partial (C core; double period)", "note": "Its charge is +1 at the core and +2 in the perfect crystal. Its record lists doubts.", "r²SCAN": 3.61, "HSE06": 3.37, "dielectric-dependent r²SCAN hybrid": 3.7}, {"member": "90° Shockley partial (Si core; double period)", "note": "Its charge is +1 at the core and +2 in the perfect crystal. Its record lists doubts.", "r²SCAN": 2.24, "HSE06": 2.1, "dielectric-dependent r²SCAN hybrid": 2.3}, {"member": "30° Shockley partial (C core)", "note": "Its charge is +1 at the core and +2 in the perfect crystal. Its record lists doubts.", "r²SCAN": 3.44, "HSE06": 3.17, "dielectric-dependent r²SCAN hybrid": 3.53}, {"member": "30° Shockley partial (Si core)", "note": "Its charge is +1 at the core and +2 in the perfect crystal. Its record lists doubts.", "r²SCAN": 1.77, "HSE06": 1.65, "dielectric-dependent r²SCAN hybrid": 1.84}, {"member": "Lomer edge dislocation (C core)", "note": "Its charge is +1 at the core and +2 in the perfect crystal. Its record lists other doubts.", "r²SCAN": 2.42, "HSE06": 2.26, "dielectric-dependent r²SCAN hybrid": 2.41}, {"member": "Lomer edge dislocation (Si core)", "note": "Its charge is +1 at the core and +2 in the perfect crystal. Its record lists doubts.", "r²SCAN": 3.29, "HSE06": 3.15, "dielectric-dependent r²SCAN hybrid": 3.41}, {"member": "perfect screw dislocation (glide set)", "note": "Its charge is +2 at the core and +2 in the perfect crystal. Its record lists doubts.", "r²SCAN": 2.58, "HSE06": 2.42, "dielectric-dependent r²SCAN hybrid": 2.75}], "agreement": {"margin": 0.03, "all methods": {"on_each_member's_sign": {"agree": 7, "disagree": 0}, "on_each_pair's_order": {"agree": 20, "disagree": 0, "too_close_to_tell": 1}}, "HSE06 against r²SCAN": {"on_each_member's_sign": {"agree": 7, "disagree": 0}, "on_each_pair's_order": {"agree": 20, "disagree": 0, "too_close_to_tell": 1}, "mean_difference": -0.176, "mean_absolute_difference_as_percent_of_the_mean_size": 6.4, "mean_absolute_difference_in_changes_between_members_as_percent_of_their_mean_size": 7.6}, "dielectric-dependent r²SCAN hybrid against r²SCAN": {"on_each_member's_sign": {"agree": 7, "disagree": 0}, "on_each_pair's_order": {"agree": 21, "disagree": 0}, "mean_difference": 0.0843, "mean_absolute_difference_as_percent_of_the_mean_size": 3.2, "mean_absolute_difference_in_changes_between_members_as_percent_of_their_mean_size": 7.7}}}]}